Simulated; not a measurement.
{"what": "the Si 2p and N 1s XPS lines at a defect", "defect": "a vacancy of O", "place": "1.4 Å into the amorphous SiO₂ from interface 2, Si₃N₄ under SiO₂", "stack": "SiO₂ on Si₃N₄", "series": ["XPS lines: the O vacancy in a stack of SiO₂ on Si₃N₄, by its depth at interface 2, Si₃N₄ under SiO₂"], "model": "The clean cell has 264 atoms and is 11.3 × 11.3 Å in the plane. It repeats 14 Å of amorphous Si₃N₄ and 12 Å of amorphous SiO₂, with no vacuum. The two glasses are one small, fully bonded network, of about 2.8 g/cm³ in the nitride and 2.3 in the oxide. 7% of the nitride's atoms are H, which its band edges and permittivity leave out. The cell is one of 48 networks that were annealed by switching bonds under a model of springs, with 11 H atoms on chosen sorts of site. The learned potential PET-MAD relaxed the lowest, and r²SCAN chose among eight for a low energy, a clean gap and a usual density. The cell was aged until 47 anneals and pushes with PET-MAD proposed nothing that r²SCAN put 0.01 eV lower. r²SCAN then relaxed its atoms and its period. A real interface has many local structures, and this is only one.", "method": "XPS binding energies by ΔSCF in VASP 6.6.1, with plane waves to 420 eV and PAW potentials, in the screened hybrid HSE06, the meta-GGA r²SCAN and the GGA PBEsol, each self-consistent. A binding energy is the total energy with one core electron taken from one atom, less the ground state's, with the atoms held. The valence electrons relax about the hole. The hole is spherical and has no spin, and the other core electrons are frozen, so there are no multiplets, spin–orbit splittings, satellites or widths. The structures were relaxed beforehand in our DFT code's HSE06. The runs have the one k-point (¼, ¼, ¼). The electron leaves the cell, and the hole's periodic images are removed by this study's own solution of Komsa and Pasquarello's model, with the layers' calculated optical permittivities. That leaves a lone hole at its nearest interface, with the thick layer on each side going on for ever, and with any layer of under 8.5 Å between them as it is. No layer has free carriers. The defect has the lowest form that a search found near its site, from starts that were built by rule or proposed by learned potentials. It's named as it was built, and its bonds show what it became. Only a few of the added and near atoms have a hole. Most near ones were picked for a bond to an added atom or for the largest change of their potential in our DFT code, so they aren't typical. Each charge has the spin that a search for lower electronic states found in our DFT code, and keeps it with the hole. Of the charges that stayed at the defect, those given are up to three that HSE06 has lowest as the Fermi level crosses the gap of amorphous Si₃N₄, with the one at its top, and the neutral one of a bare O vacancy. None under −4 was tried, and those over +4 only for some impurities and added protons. The defect's own images are removed by that model too, with static permittivities, and its cell is lined up with the clean stack at the far atoms. The PAW files are H, N, O and Si_GW. VASP's warning from BRMIX comes once, as a charged cell's run starts from neutral atoms' densities, and is harmless there. Where mixing didn't settle, a run went on by direct minimisation, and any error from FEXCP is that first try's.", "known_errors": "Against measurements, this study's HSE06 values (r²SCAN's at metals) were off on average by 0.32 eV (28.4%) in 55 shifts of atoms at interfaces or defects (with the right sign in 50 of the 51 of 0.3 eV or more), 0.33 eV (12.1%) in 16 shifts between layers (with the right sign in 16 of the 16 of 0.3 eV or more) and 0.42 eV (42% of a typical shift of 1 eV) in 38 lines counted from another element's or from a metal's Fermi level. Our marks are 25% with nine right signs in ten for each of the first two groups, and 0.5 eV for the third. By those, the first misses. Without GeO₂'s values, whose miss led us to change Ge's PAW file, the first group was 0.29 eV (26.6%) off, and the first misses. 49 more measured values have no calculated one. A measured peak's assignment to a bonding is itself often inferred, and some were measured on another shell, as Ga's and Ge's 3d. Of the shifts in the first two groups, Si's 36 were 0.20 eV (10.8%) off. As a test of the frozen core, HSE06's shifts between gas molecules were set against all-electron ΔSCF in PySCF: Si 2p was, on average over 5 shifts, 0.26 eV (12%) too large; N 1s was, on average over 5 shifts, 0.07 eV (2%) off. In r²SCAN, a cell of twice the area moved six shifts in three clean stacks by up to 0.04 eV (4% of a shift of 1 eV), and a 4 × 4 mesh of k-points by up to 0.01. A shift between two layers includes this model's interface dipole. Its error can only be judged from the band offsets, which have the functional's own error too. In our DFT code's HSE06 its barrier for holes from amorphous Si₃N₄ into amorphous SiO₂, as a mean over its interfaces, is 0.28 eV (11%) under one laboratory's measurement. Over this study's defects the size checks average 0.02, 0.03 and 0.07 eV at charges 0, ±1 and ±2 (about 9, 3 and 6% of the initial-state changes), though far-reaching forms have none. At ±3 and ±4, where few have one, the correction for the defect's images averages 0.4 eV (25%). No higher charge has one, so those are the least sure. ", "notes": ["With the defect in charge 0, a neighbouring N has moved into the vacant site; N20 has moved onto the site of O238.", "No value is given where a run didn't converge or gave no result. That is so in HSE06 for Si153 in charge +2.", "No value is given where the hole pulls an empty level under the filled ones, and draws electrons into it, which sudden photoemission need not do. That is so in r²SCAN and PBEsol for Si153 in charge +2."], "conventions": "A shift is positive where the binding energy is higher, and counts from a layer's mean line in the clean stack: Si 2p and N 1s from that of the amorphous Si₃N₄. A mean line is that of the layer's regular inner atoms, with their mean initial state and the mean screening of up to three of them. A shift's initial-state part is that of the core's Kohn–Sham level in the ground state, and its final-state part is the rest, which comes from how the hole is screened. Each binding energy is calculated as a difference from the same line in a gas, and put on an absolute scale by the measured Si 2p at 107.3 eV in SiH₄ (as given in Ozaki, arXiv:1607.05544, 2016) and N 1s at 405.56 eV in NH₃ (as given in Huang, J. Chem. Theory Comput., 20, 7990, 2024). A shift uses no measured value. The valence edge of amorphous Si₃N₄ is its bulk's, at the layer's middle in the clean stack, in each functional's own bands, and a crystal's includes spin–orbit coupling. Its distance from this cell's last filled level is our DFT code's, with r²SCAN's for PBEsol. A measurement from the Fermi level is higher by that level's height over the edge. An IAO charge is an atom's charge in our DFT code's intrinsic atomic orbitals, in HSE06, without the hole. Atoms keep their numbers in the clean stack. A depth counts from the plane that divides two layers, which an interface's own atoms can lie on either side of. Both interfaces are Si₃N₄ under SiO₂. Added atoms follow the last. A change is an atom's binding energy with the defect, less its own in the clean stack. Places in Å count from the defect's centre, with z across the layers. A size check is what a cell of twice the area, relaxed again, would add to a line's initial-state part, going by the potential at that atom in our DFT code's HSE06. The values don't include it.", "mean_lines_of_the_clean_stack": [{"line": "Si 2p", "layer": "amorphous Si₃N₄", "inner_atoms": 32, "of_which_a_hole_counts_in_the_mean": 3, "shift_eV": "the zero", "Si 2p binding energy from the valence edge of amorphous Si₃N₄, eV": {"HSE06": 100.42, "r²SCAN": 100.98, "PBEsol": 101.09}, "standard_deviation_of_their_initial_state_shifts_in_PBEsol_eV": 0.3, "slope_of_the_layer's_initial_state_shifts_along_z_in_PBEsol_eV_per_nm": 0.0, "part of the line that is screening by the other layers, in the continuum model, eV": 0.04}, {"line": "N 1s", "layer": "amorphous Si₃N₄", "inner_atoms": 42, "of_which_a_hole_counts_in_the_mean": 3, "shift_eV": "the zero", "N 1s binding energy from the valence edge of amorphous Si₃N₄, eV": {"HSE06": 395.91, "r²SCAN": 396.47, "PBEsol": 396.85}, "standard_deviation_of_their_initial_state_shifts_in_PBEsol_eV": 0.38, "slope_of_the_layer's_initial_state_shifts_along_z_in_PBEsol_eV_per_nm": 0.0, "part of the line that is screening by the other layers, in the continuum model, eV": 0.05}, {"line": "Si 2p", "layer": "amorphous SiO₂", "inner_atoms": 17, "of_which_a_hole_counts_in_the_mean": 3, "shift_eV": {"HSE06": 1.57, "r²SCAN": 1.61, "PBEsol": 1.51}, "Si 2p binding energy from the valence edge of amorphous Si₃N₄, eV": {"HSE06": 101.99, "r²SCAN": 102.59, "PBEsol": 102.6}, "standard_deviation_of_their_initial_state_shifts_in_PBEsol_eV": 0.21, "slope_of_the_layer's_initial_state_shifts_along_z_in_PBEsol_eV_per_nm": 0.02, "part of the line that is screening by the other layers, in the continuum model, eV": -0.1}], "the_same_atoms_in_the_clean_stack": [{"atom": "Si153", "place": "0.8 Å into the amorphous SiO₂ from interface 2", "bonds_angstrom": {"O192": 1.621, "O231": 1.631, "O238": 1.643, "N20": 1.709}, "iao_charge": 1.75, "Si 2p shift, eV": {"HSE06": 1.22, "r²SCAN": 1.25, "PBEsol": 1.16}, "parts_of_PBEsol's_shift_eV": {"initial_state": 0.58, "final_state": 0.58}}, {"atom": "Si180", "place": "0.3 Å into the amorphous SiO₂ from interface 2", "bonds_angstrom": {"O261": 1.628, "O238": 1.647, "N36": 1.707, "N18": 1.726}, "iao_charge": 1.65, "Si 2p shift, eV": {"HSE06": 0.61, "r²SCAN": 0.64, "PBEsol": 0.59}, "parts_of_PBEsol's_shift_eV": {"initial_state": 0.18, "final_state": 0.41}}, {"atom": "N8", "place": "1.8 Å into the amorphous Si₃N₄ from interface 2", "bonds_angstrom": {"Si157": 1.713, "Si124": 1.734, "Si147": 1.745}, "bond_angles_degrees": [108, 111, 140], "iao_charge": -1.14, "N 1s shift, eV": {"HSE06": 0.07, "r²SCAN": 0.08, "PBEsol": 0.07}, "parts_of_PBEsol's_shift_eV": {"initial_state": -0.19, "final_state": 0.26}}], "with_the_defect": [{"charge": "+2", "net_spin_moment_mu_B": 0, "Fermi levels at which our DFT code's HSE06 has it lowest of the charges that stayed at the defect, in eV over the valence edge of amorphous Si₃N₄ where that layer comes nearest, in a gap of 4.44 eV": [0.0, 0.39], "place": "1.4 Å into the amorphous SiO₂ from interface 2", "new_bonds_angstrom": {"N8–Si180": 1.89}, "atoms_with_a_hole": [{"atom": "Si153", "which": "2.3 Å from the defect's centre", "place": "0.6 Å into the amorphous SiO₂ from interface 2", "bonds_angstrom": {"O231": 1.558, "O192": 1.571, "N20": 1.639}, "bond_angles_degrees": [109, 117, 131], "iao_charge": 1.78, "size_check_eV": 0.0}, {"atom": "Si180", "which": "2.5 Å from the defect's centre", "place": "0.4 Å into the amorphous Si₃N₄ from interface 2", "bonds_angstrom": {"O261": 1.568, "N18": 1.672, "N36": 1.693, "N8": 1.894}, "iao_charge": 1.59, "Si 2p shift, eV": {"HSE06": 1.94, "r²SCAN": 1.92, "PBEsol": 1.8}, "parts_of_PBEsol's_shift_eV": {"initial_state": 1.55, "final_state": 0.25}, "change_eV": {"HSE06": 1.33, "r²SCAN": 1.28, "PBEsol": 1.21}, "parts_of_PBEsol's_change_eV": {"initial_state": 1.37, "final_state": -0.16}, "size_check_eV": 0.03}, {"atom": "N8", "which": "4.4 Å from the defect's centre", "place": "1.7 Å into the amorphous Si₃N₄ from interface 2", "bonds_angstrom": {"Si157": 1.823, "Si147": 1.824, "Si124": 1.84, "Si180": 1.894}, "iao_charge": -1.07, "N 1s shift, eV": {"HSE06": 2.52, "r²SCAN": 2.47, "PBEsol": 2.36}, "parts_of_PBEsol's_shift_eV": {"initial_state": 2.25, "final_state": 0.11}, "change_eV": {"HSE06": 2.44, "r²SCAN": 2.39, "PBEsol": 2.28}, "parts_of_PBEsol's_change_eV": {"initial_state": 2.44, "final_state": -0.16}, "size_check_eV": 0.06}], "near_atoms_angstrom": {"Si153": [-1.6, -1.4, 0.79], "N20": [-1.79, -0.03, 1.67], "O192": [-0.31, -2.26, 1.05], "Si180": [1.65, 0.76, 1.77], "O261": [1.4, -0.76, 2.06], "O191": [1.92, 0.0, -1.81], "O204": [0.21, -1.99, -1.96], "O228": [-2.34, 1.55, -0.26], "N36": [2.64, 1.28, 0.5], "N18": [0.54, 1.88, 2.34], "O247": [-0.81, 1.91, -2.31], "Si104": [1.09, -0.94, -2.85], "Si179": [-2.57, 1.45, 1.32], "Si141": [-1.48, 2.67, -1.07], "O205": [-0.42, 3.23, 0.05], "Si183": [3.1, 0.83, -1.12], "O231": [-2.63, -2.26, -0.01], "N8": [2.85, 1.37, 3.1]}, "PBEsol's initial-state changes of the near atoms' lines, with no hole, eV": {"Si153 2p": 2.18, "N20 1s": 2.21, "O192 1s": 1.99, "Si180 2p": 1.37, "O261 1s": 1.62, "O191 1s": 1.09, "O204 1s": 1.01, "O228 1s": 1.1, "N36 1s": 1.51, "N18 1s": 1.27, "O247 1s": 0.92, "Si104 2p": 0.92, "Si179 2p": 1.2, "Si141 2p": 0.99, "O205 1s": 1.01, "Si183 2p": 1.12, "O231 1s": 2.02}}, {"charge": "0", "net_spin_moment_mu_B": 0, "Fermi levels at which our DFT code's HSE06 has it lowest of the charges that stayed at the defect, in eV over the valence edge of amorphous Si₃N₄ where that layer comes nearest, in a gap of 4.44 eV": [0.4, 4.44], "place": "1.4 Å into the amorphous SiO₂ from interface 2", "new_bonds_angstrom": {"N20–Si180": 1.65, "Si153–O204": 1.83, "Si177–Si179": 2.29}, "broken_bonds_angstrom": {"N20–Si177": 3.76, "N20–Si179": 3.2}, "atoms_with_a_hole": [{"atom": "Si153", "which": "1.7 Å from the defect's centre", "place": "1.5 Å into the amorphous SiO₂ from interface 2", "bonds_angstrom": {"N20": 1.608, "O192": 1.619, "O231": 1.647, "O204": 1.832}, "iao_charge": 1.64, "Si 2p shift, eV": {"HSE06": 0.79, "r²SCAN": 0.79, "PBEsol": 0.72}, "parts_of_PBEsol's_shift_eV": {"initial_state": 0.22, "final_state": 0.5}, "change_eV": {"HSE06": -0.43, "r²SCAN": -0.46, "PBEsol": -0.43}, "parts_of_PBEsol's_change_eV": {"initial_state": -0.36, "final_state": -0.07}, "size_check_eV": 0.04}, {"atom": "Si180", "which": "1.6 Å from the defect's centre", "place": "0.3 Å into the amorphous SiO₂ from interface 2", "bonds_angstrom": {"O261": 1.648, "N20": 1.654, "N36": 1.746, "N18": 1.749}, "iao_charge": 1.54, "Si 2p shift, eV": {"HSE06": -0.4, "r²SCAN": -0.37, "PBEsol": -0.36}, "parts_of_PBEsol's_shift_eV": {"initial_state": -0.64, "final_state": 0.28}, "change_eV": {"HSE06": -1.02, "r²SCAN": -1.01, "PBEsol": -0.95}, "parts_of_PBEsol's_change_eV": {"initial_state": -0.82, "final_state": -0.13}, "size_check_eV": 0.02}, {"atom": "N8", "which": "4.6 Å from the defect's centre", "place": "1.8 Å into the amorphous Si₃N₄ from interface 2", "bonds_angstrom": {"Si157": 1.708, "Si124": 1.729, "Si147": 1.74}, "bond_angles_degrees": [108, 112, 140], "iao_charge": -1.14, "N 1s shift, eV": {"HSE06": -0.14, "r²SCAN": -0.12, "PBEsol": -0.12}, "parts_of_PBEsol's_shift_eV": {"initial_state": -0.38, "final_state": 0.26}, "change_eV": {"HSE06": -0.21, "r²SCAN": -0.2, "PBEsol": -0.19}, "parts_of_PBEsol's_change_eV": {"initial_state": -0.19, "final_state": 0.0}, "size_check_eV": 0.04}], "near_atoms_angstrom": {"N20": [-0.14, -0.02, 0.03], "Si180": [0.95, 0.57, 1.13], "Si153": [-0.52, -1.57, -0.15], "O261": [1.35, -0.59, 2.23], "N36": [2.41, 1.2, 0.42], "O204": [0.15, -2.09, -1.77], "O192": [0.09, -2.61, 0.93], "O228": [-2.4, 1.49, -0.02], "O191": [2.09, -0.12, -1.97], "N18": [0.51, 1.85, 2.24], "O231": [-2.03, -2.21, -0.26], "O247": [-0.92, 1.86, -2.24], "Si141": [-1.54, 2.54, -0.92], "Si104": [1.04, -0.97, -2.79], "O205": [-0.47, 3.25, 0.09], "Si179": [-2.56, 1.38, 1.58], "Si183": [3.09, 0.81, -1.09], "N8": [2.97, 1.47, 3.24]}, "PBEsol's initial-state changes of the near atoms' lines, with no hole, eV": {"N20 1s": -1.1, "Si180 2p": -0.82, "Si153 2p": -0.36, "O261 1s": -0.31, "N36 1s": -0.26, "O204 1s": 2.28, "O192 1s": 0.0, "O228 1s": -0.25, "O191 1s": 0.38, "N18 1s": -0.21, "O231 1s": 0.05, "O247 1s": -0.08, "Si141 2p": -0.15, "Si104 2p": 0.92, "O205 1s": -0.27, "Si179 2p": -0.3, "Si183 2p": 0.03}}], "agreement_of_the_functionals_on_the_changes": {"margin": 0.1, "all methods": {"on_each_atom's_sign": {"agree": 5, "disagree": 0}, "on_each_pair's_order": {"agree": 10, "disagree": 0}}, "r²SCAN against HSE06": {"on_each_atom's_sign": {"agree": 5, "disagree": 0}, "on_each_pair's_order": {"agree": 10, "disagree": 0}, "mean_difference": -0.022, "mean_absolute_difference_as_percent_of_the_mean_size": 2.8, "mean_absolute_difference_in_changes_between_atoms_as_percent_of_their_mean_size": 2.1}, "PBEsol against HSE06": {"on_each_atom's_sign": {"agree": 5, "disagree": 0}, "on_each_pair's_order": {"agree": 10, "disagree": 0}, "mean_difference": -0.038, "mean_absolute_difference_as_percent_of_the_mean_size": 6.8, "mean_absolute_difference_in_changes_between_atoms_as_percent_of_their_mean_size": 6.9}}, "median minutes for one hole on 32 CPUs, with each functional starting from the last one's orbitals": {"PBEsol": 3.5, "r²SCAN": 4.2, "HSE06": 16.8}, "run_times": ["single points of the ground state in VASP, in PBEsol, then r²SCAN, then HSE06, 3 runs (263 to 264 atoms): 2,029 to 3,114 s each on 32 vCPUs (AMD EPYC, Intel Xeon).", "single points with a core hole in VASP, in PBEsol, then r²SCAN, then HSE06, 18 runs (263 to 264 atoms): 945 to 7,468 s each on 32 vCPUs (AMD EPYC, Intel Xeon).", "single points with a core hole in VASP, in PBEsol, then r²SCAN (263 atoms): 3,640 s on 32 vCPUs (AMD EPYC)."]}